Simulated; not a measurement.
{"formula": "NiPt3", "space_group": "Pmmm", "property": "optical response and colour of a metal", "method": {"name": "r²SCAN", "program": "dft", "known_error": "In our tests on 21 metals, its reflectance near 633 nm missed the measured one by 4 percentage points in the median, but by 19 to 28 in copper, TiN and AuAl₂, and in an earlier test by 38 in VN."}, "notes": ["The spectrum is that of independent particles, without local fields or spin–orbit coupling. The free electrons' damping isn't calculated, but taken as 0.1 eV. The transitions between bands are smeared by 0.1 eV, and their lifetimes, which would smooth peaks and dips, are left out.", "A reflectance is a flat surface's at normal incidence, and the colour is that of its mirror reflection in daylight. They and ε are means over polarisations. The film is free-standing and has that mean ε, and the sunlight is AM1.5G. The sphere is far smaller than the wavelength, and a value for a range is a mean over photon energy.", "These are the figures of the magnetic order that is given, and can change much with that order. The plasma energy and colour can be far off if the moments are false.", "The lowest plasmon is taken as the first energy at which ε₁ rises through zero with an ε₂ under 2, or under 5 if that zero is sharp.", "The remaining notes are on the crystal's structure and ground state.", "r²SCAN can give a metal moments that are too large, or that the real one lacks, and can choose the wrong order."], "structure": {"cell": {"a": 2.739, "b": 3.799, "c": 5.514}, "sites": [["Ni", "1a", 0, 0, 0], ["Pt", "1c", 0, 0, 0.5], ["Pt", "2t", 0.5, 0.5, 0.239]], "relaxed_in": "r²SCAN", "starting_structure": "a calculated one from the Alexandria database"}, "values": {"unscreened_plasma_energy_of_free_electrons_eV": 6.67, "least_unscreened_plasma_energy_over_polarisations_eV": 6.13, "polarisation_of_plasmon_and_onset": "along a", "lowest_plasmon_eV": null, "interband_onset_eV": null, "reflectance_percent": {"450 nm": 67, "550 nm": 73, "633 nm": 73, "650 nm": 73}, "permittivity_at_633_nm": {"ε1": -18, "ε2": 26}, "interband_ε2": {"0.5 eV": 93, "0.75 eV": 60, "1 eV": 46, "1.25 eV": 40, "1.5 eV": 32, "2 eV": 25, "3 eV": 12, "5 eV": 5.0}, "plasmonic_quality_−ε1/ε2_at_633_nm": 0.71, "colour_CIELAB": {"L*": 88, "a*": -2, "b*": 5, "C*": 5}, "sunlight_absorbed_by_an_opaque_piece_percent": 25, "daylight_through_a_10_nm_film_percent": 17, "width_of_hyperbolic_range_eV": 0.0, "absorption_of_a_small_sphere_in_water_um2_per_um3": {"400 to 700 nm": 13, "700 to 1350 nm": 2.7}, "mean_interband_ε2_from_800_to_2500_nm": 51}, "ground_state": {"method": "r²SCAN", "program": "dft", "energy_above_hull_meV_per_atom": 47, "magnetic_order": "ferromagnetic"}, "notes_on_the_results": {"notes": ["The free electrons' plasma energy is 6.67 eV (7.3 along a, 6.1 along b and 6.6 along c). The plasmon is given for light polarised along a, where the crystal conducts best. That polarisation's ε₁ first rises through zero at 6.33 eV, but with an ε₂ of 3.7 that is too damped to count as a plasmon. With such a loss a zero counts only if its width is under a fifth of its energy, and this one's width is 2.46 eV. That polarisation has no plasmon up to 24 eV.", "For light polarised along a, the ε₂ of the transitions between bands is already over 1 at 0.3 eV, the lowest energy that is looked at, so no onset is given.", "The absorption of a small sphere of it in water has no strong, clear peak between 0.5 and 5 eV, but rises to 103 μm² per μm³ by 5 eV. The sphere's plasmon needs ε₁ near −3.5 and a small ε₂.", "From 6.24 eV to 6.32 eV, ε₁ is negative for one polarisation and positive for another. But to count as hyperbolic it has to be larger in size than ε₂ in both, and no such range is 0.05 eV wide. Within that stretch it comes nearest at 6.29 eV, where ε is −0.12 + 3.7i along a, 0.09 + 3.5i along b and 0.15 + 3.7i along c.", "The remaining notes are on the crystal's structure and ground state.", "Another structure of this formula, one built by analogy with a form of CoPt₃, in space group R-3m, lies 43 meV per atom below the crystal."]}, "run_times": {"this_property": ["r²SCAN single point with independent-particle optics (4 atoms, 3,456 k-points, 39 empty bands, spin-polarised): 7.8 min on 16 vCPUs (AMD EPYC)."]}}